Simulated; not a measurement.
{"formula": "CdTcCl6", "space_group": "P-31m", "property": "band gap", "method": {"name": "HSE06, without phonons or spin–orbit coupling", "program": "dft", "known_error": "In our one test on a magnet of a 4d or 5d metal HSE06's gap was about 2 eV wider than the measured one, and in 44 magnetic insulators of 3d metals it missed by 0.7 eV on average."}, "notes": ["Whether the gap is direct is judged in the zone of the magnetic cell, which is twice as large as the crystal's primitive cell and folds its bands.", "Excitations within a partly filled d shell can absorb light far below this gap.", "The remaining notes are on the crystal's structure and ground state.", "r²SCAN+rVV10 can choose the wrong magnetic order, or give one to a crystal that really has none."], "values": {"band_gap_eV": 2.99, "gap_type": "direct", "least_direct_gap_eV": 2.99}, "structure": {"cell": {"a": 6.15, "c": 6.42}, "sites": [["Cd", "1a", 0, 0, 0], ["Tc", "1b", 0, 0, 0.5], ["Cl", "6k", 0.311, 0, 0.2814]], "relaxed_in": "r²SCAN+rVV10", "starting_structure": "a calculated one from the Alexandria database"}, "ground_state": {"method": "r²SCAN+rVV10", "program": "dft", "energy_above_hull_meV_per_atom": 43, "band_gap_eV": 1.84, "magnetic_order": "antiferromagnetic"}, "notes_on_the_results": {"notes": ["The remaining notes are on the crystal's structure and ground state.", "The crystal's relaxation began in space group C2/m with 8 atoms in the primitive cell, and ended within 0.03 Å of the higher symmetry of space group P-31m."]}, "run_times": {"this_property": ["HSE06 single point with band energies (16 atoms, 24 k-points, bands at 5 k-points, spin-polarised): 1.7 min on 16 vCPUs (Intel Xeon)."]}}